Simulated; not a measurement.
{"formula": "Nb2RuIr", "space_group": "P4/mmm", "property": "Mössbauer parameters", "of": {"nucleus": "99Ru"}, "method": {"name": "r²SCAN", "program": "dft", "known_error": "In our tests its isomer shifts missed 11 measured ones by 0.06 mm/s on average, of a range of 1.9."}, "notes": ["The parameters are for atoms at rest. Velocities are for the γ ray of 89.4 keV. The coupling is eQVzz, for the excited level's tabulated quadrupole moment Q of +231 mb (Stone, IAEA, INDC(NDS)-0833, 2021).", "The isomer shift is against Ru metal, from the density at the nucleus by a straight line that is fitted to the measured shifts of 11 sites. Four of those are complex ions, which we calculated in salts of our own choice. We haven't compared this nucleus's calculated couplings with measured ones.", "Spin–orbit coupling is left out, which can move the gradients at and beside Ir. In our tests it moved some heavy elements' by next to nothing, and Bi's in Bi₂Se₃ by over half."], "values": {"sites": {"Ru": {"isomer_shift_mm_per_s": -0.02, "quadrupole_coupling_mm_per_s": 0.37, "Vzz_1e21_V_per_m2": 4.8, "asymmetry": 0, "Vzz_axis": "along c"}}}, "structure": {"cell": {"a": 4.142, "c": 3.693}, "sites": [["Nb", "2e", 0, 0.5, 0.5], ["Ru", "1a", 0, 0, 0], ["Ir", "1c", 0.5, 0.5, 0]], "relaxed_in": "r²SCAN", "starting_structure": "a calculated one from the Alexandria database"}, "ground_state": {"method": "r²SCAN", "program": "dft", "energy_above_hull_meV_per_atom": 83, "magnetic_order": "none"}, "notes_on_the_results": {"notes": ["By Löwdin's projections, Ru's d orbitals hold 7.33 electrons, and dxy + dx²−y² − (dxz + dyz)/2 − dz² is −0.04, with z along the axis of Vzz. These counts move charge from anions to cations, so they compare only between sites with like neighbours, and to about 0.03 electron. A positive imbalance makes Vzz more positive, but uneven p orbitals, which aren't counted, often outweigh it."]}, "run_times": {"this_property": ["r²SCAN single point with electric field gradients (4 atoms, 15,162 k-points): 14 s on 16 vCPUs (AMD EPYC).", "r²SCAN single point with electric field gradients (4 atoms, 5,880 k-points): 23 s on 4 vCPUs (AMD EPYC).", "r²SCAN single point (4 atoms, 3,380 k-points): 15 s on 4 vCPUs (AMD EPYC).", "Together these used 6.3 vCPU-minutes."]}}